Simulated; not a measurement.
{"formula": "LaCo2Si", "space_group": "Cmcm", "property": "magnetic ground state among collinear orders", "method": {"name": "r²SCAN", "program": "dft", "known_error": "On metals of V to Ni other than oxides and halides in our tests, it told rightly whether a magnet has a net moment or is an antiferromagnet in 82 of 96, made strong magnets' net moments 14% too large on average, and gave moments to 13 of 22 that have no magnetic order. Its competing phases and elements may have used any of our builds. Put on one zero, their energies agreed within 0.13 meV per atom in nine of ten, but about one magnetic run in fifty ended in another state."}, "notes": ["The moments are spins alone, and a site's is that within a sphere whose radius is about 0.4 of its atom's shortest bond.", "A label such as Co1 counts that element's sites, in the structure's order.", "Moments that are too large can reverse the polarisation's sign, as they do in iron.", "r²SCAN puts the magnetic metals Cr, Fe and Co too low in energy beside many of their compounds, so one that has been made can seem unstable, most of all where that element is among its competing phases.", "In our tests r²SCAN made most magnetic metals' net moments too large, a few by over half. A weak moment can be several times too large, and even a large one may not be real."], "caution": "Some of these results are doubtful; see the notes after them.", "structure": {"cell": {"a": 4.138, "b": 16.53, "c": 4.009}, "sites": [["La", "4c", 0, 0.1037, 0.25], ["Co", "4c", 0, 0.4657, 0.25], ["Co", "4c", 0, 0.752, 0.25], ["Si", "4c", 0, 0.3149, 0.25]], "relaxed_in": "r²SCAN", "starting_structure": "a guess, made by putting other elements into a known structure and scaling its cell"}, "values": {"magnetic_order": "ferrimagnetic", "kind_of_order_is_decided_in_this_method": true, "net_moment_μB_per_formula_unit": 0.38, "magnetisation_T": 0.064, "site_moments_μB": {"La": -0.11, "Co1": 1.47, "Co2": -0.72}, "spin_polarisation_at_fermi_level_percent": -25, "list_of_orders": [{"order": "the ground state's order (spins opposed in none of the Co1–Co1 pairs at 2.30 Å, none of the Co2–Co2 pairs at 2.88 Å, all of the Co1–Co2 pairs at 4.09 Å and all at 4.12 Å)", "energy_meV_per_magnetic_atom": 0}, {"order": "parallel spins", "energy_meV_per_magnetic_atom": 30}, {"order": "spins opposed in none of the Co1–Co1 pairs at 2.30 Å, half of the Co2–Co2 pairs at 2.88 Å, half of the Co1–Co2 pairs at 4.09 Å and all at 4.12 Å", "energy_meV_per_magnetic_atom": 48}, {"order": "spins opposed in all of the Co1–Co1 pairs at 2.30 Å, none of the Co2–Co2 pairs at 2.88 Å, all of the Co1–Co2 pairs at 4.09 Å and all at 4.12 Å (0.5 μB on Co)", "energy_meV_per_magnetic_atom": 119}]}, "ground_state": {"method": "r²SCAN", "program": "dft", "energy_above_hull_meV_per_atom": 90}, "notes_on_the_results": {"notes": ["By their coarse meshes of k-points, the list's energies can be several meV off.", "The polarisation is averaged over about 0.1 eV, and is negative since it favours the minority spin.", "Spins are parallel out to 4.01 Å, and opposed in all of the Co1–Co2 pairs at 4.09 Å and in all at 4.12 Å.", "This is the lowest state found from 20 collinear starts. The list's distances and energies, per Co, are from rougher runs with fewer k-points, on the structure relaxed from parallel spins. Some spins of a parallel start turned over by themselves, so there is no relaxed parallel state to compare with. The list leaves out further states, from +51 up."]}}